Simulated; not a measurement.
{"what": "The passage of one Fe atom through graphene with a divacancy whose 4 rim atoms are replaced by N.", "series": ["Metals through graphene with a divacancy whose 4 rim atoms are replaced by N (the metal changes)", "Fe through openings in graphene (the opening changes)"], "method": "Plane-wave PAW DFT in our DFT code, with a smooth cutoff about 510 eV, Gaussian smearing of 0.05 eV, a dipole correction and a search for lower electronic states at each minimum and top. Structures, and every value that names no other method, are from r²SCAN+rVV10 on a shifted 2×2 k-mesh, at its own lattice constant. The values of HSE06+rVV10, rev-vdW-DF2, RPBE are single points at those structures, and not their own minima or saddles. HSE06's rVV10 has our DFT code's own fitted damping. RPBE has no dispersion. Each value under energies includes the change that r²SCAN+rVV10 gave on a shifted 4×4 k-mesh. The periodic cell is neutral, with one guest, and the sheet free-standing, with no substrate, metal film or field. Energies are static, with no zero-point or thermal terms, and with collinear spin and no spin–orbit coupling.", "search": "The learned potential PET-MAD-S 1.6 proposed the structures: it dropped the atom on up to ten spots of each face (or of one, where they're alike) and put it at 16 random places in the sheet, all within 2.5 Å of the defect's middle. The minima and tops given here were then relaxed in r²SCAN+rVV10, with every atom free and the cell fixed, the tops by a climbing elastic band. The atom was also dropped into the widest channel in r²SCAN+rVV10 itself. The path is the lowest over all those hops, which may be joined through copies by symmetry. Hops that looked far lower than the highest weren't climbed. No path was tried on which the atom stays behind in place of one of the sheet's, so a lower route may exist.", "lab_check": "The barriers are unchecked, as we found no measured one for a metal's passage through a known opening. Against related measurements, mostly on supported sheets or bulk crystals, r²SCAN+rVV10 missed two of our marks. Taking a top under the free atom's energy plus 0.3 eV as passable, it gave 4 of 5 reported outcomes (3 of them inferred with DFT's help), but not the only one that was blocked, Au at bilayer silica. For K on graphene it gave a binding 46% (0.46 eV) stronger, and a height just over 7% lower, than those on graphite, against marks of 25% and 7%. It met our marks on 6 bond lengths in graphene's holes (1.2% off on average; 4 are EXAFS fits of N-doped carbon powders) and on adatoms' sites and magnetism (5 of 6 right, but not Co's site).", "known_errors": "The search can miss a lower path or minimum. A second one, with other random starts and twice the effort, moved 5 of 58 random cases' barriers by over 0.1 eV: one down by 0.4 eV (53%), and four up by 8 to 14%. Another learned potential led DFT to a barrier over 0.1 eV lower in 2 of 27 (by 4 to 5%), and to such a deeper minimum in 1 of 28 (by 7% of its binding). Cells about twice as large moved 10 barriers by 0.05 eV on average (1.5% of their mean, but 45% of the smallest), and their binding energies by up to 7%, though the cases that depend most on the k-mesh weren't among them. In 4 cases VASP, on the same structures, differed by up to 0.02 eV in the barrier (at most 8%) and up to 0.13 eV in the binding energy (29% of that one).", "definitions": "A minimum counts if the guest has pulled none of the sheet's atoms from its place and lies within 3.3 Å of the defect's axis, or else only where no other was found. A landing is the lowest such one that an atom dropped from that side relaxed into, which can lie within the sheet, or at which the proposed paths stopped at over 0.5 Å from the middle on that side, if the way from there has the same top. A barrier is the path's top over that landing, so it leaves out the energy to get away again afterwards. The binding energy is the free atom's and the empty sheet's, less that of the deepest minimum that counts, which needn't lie on the path. A height is over the sheet's middle plane, as that lies about the atom. The solid metal is bcc Fe.", "empty_sheet": {"cell": "C66N4", "unstrained_lattice_constant_A": 2.455, "faces_are_alike": true, "widest_straight_channel_radius_to_the_nuclei_A": 1.92, "buckling_A": 0.3, "cell_moment_muB": {"r²SCAN+rVV10": 0.0, "HSE06+rVV10": 0.0, "rev-vdW-DF2": 0.0, "RPBE": 0.0}, "work_function_of_the_upper_face_eV": 4.51, "about": "This is the lowest form that was found from starts near the plain cut. One whose atoms have hopped to other sites could be lower.", "largest_move_as_the_opening_relaxed_A": 0.17}, "free_atom_moment_muB": {"r²SCAN+rVV10": 4.0, "HSE06+rVV10": 4.0, "rev-vdW-DF2": 4.0, "RPBE": 4.0}, "outcome": "From above the atom relaxes as far as it does from below, so no barrier was found on the way in. What holds it back is the depth of its minimum. In r²SCAN+rVV10 the opening holds the atom 6.8 eV more tightly than the perfect sheet does, so getting away costs more than passing.", "energies": {"barrier_from_above_eV": {"r²SCAN+rVV10": 0.0}, "binding_energy_eV": {"r²SCAN+rVV10": 7.45, "HSE06+rVV10": 6.81, "rev-vdW-DF2": 7.38, "RPBE": 6.35}, "deepest_minimum_over_the_solid_metal_eV": {"r²SCAN+rVV10": -2.56}, "deepest_minimum_over_an_adatom_on_the_perfect_sheet_eV": {"r²SCAN+rVV10": -6.79, "HSE06+rVV10": -6.67, "rev-vdW-DF2": -6.83, "RPBE": -6.37}}, "agreement": {"binding_energy": "The 4 functionals span 1.10 eV (15% of r²SCAN+rVV10's value), and agree on the sign."}, "landing_from_above": {"height_A": 0.01, "nearest_neighbours_A": {"N": [1.89, 1.89, 1.89, 1.89]}, "guest_hirshfeld_moment_muB": 1.99, "guest_bader_charge_e": 1.23, "largest_move_of_a_sheet_atom_A": 0.17, "cell_moment_muB": {"r²SCAN+rVV10": 2.0, "HSE06+rVV10": 2.0, "rev-vdW-DF2": 2.0, "RPBE": 2.0}, "work_function_of_the_upper_face_eV": 4.17}, "structures": {"about": "Cartesian positions in Å, from r²SCAN+rVV10, of the guest and of 24 of the sheet's atoms about its way.", "cell": [[14.728, 0.0, 0.0], [-7.364, 12.755, 0.0], [0.0, 0.0, 14.0]], "empty": ["C -1.75 2.47 -0.07", "N -0.57 1.83 -0.15", "C -1.82 3.90 -0.04", "C 1.82 -3.90 0.04", "N 0.57 -1.83 0.15", "C 1.75 -2.47 0.06", "N 1.87 0.43 -0.15", "C 3.02 -0.27 -0.07", "C 0.58 2.49 -0.12", "C 1.87 1.75 -0.12", "C -0.60 4.62 -0.04", "C 0.62 3.91 -0.06", "C 2.99 -1.72 0.00", "C 4.29 0.38 -0.04", "C 3.08 2.50 -0.06", "C -4.29 -0.38 0.04", "C -3.08 -2.50 0.06", "C -3.02 0.27 0.06", "N -1.87 -0.43 0.15", "C -2.99 1.72 0.00", "C -0.62 -3.91 0.06", "C 0.60 -4.62 0.04", "C -1.87 -1.75 0.12", "C -0.58 -2.49 0.12"], "landing_from_above": ["Fe 0.00 0.00 0.01", "C -1.74 2.45 0.01", "N -0.51 1.82 0.01", "C -1.80 3.88 0.00", "C 1.80 -3.88 0.00", "N 0.51 -1.82 0.01", "C 1.74 -2.45 0.01", "N 1.83 0.47 0.01", "C 2.99 -0.28 0.01", "C 0.65 2.55 0.00", "C 1.88 1.84 0.00", "C -0.60 4.63 0.00", "C 0.64 3.94 0.00", "C 2.97 -1.71 0.01", "C 4.26 0.38 0.00", "C 3.09 2.53 0.00", "C -4.26 -0.38 0.00", "C -3.09 -2.53 0.00", "C -2.99 0.28 0.01", "N -1.83 -0.47 0.01", "C -2.97 1.71 0.01", "C -0.64 -3.94 0.00", "C 0.60 -4.63 0.00", "C -1.88 -1.84 0.00", "C -0.65 -2.55 0.00"]}, "run_times": ["relaxation with r²SCAN+rVV10 in our DFT code (2 atoms): 4 s on 8 vCPUs (AMD EPYC).", "starting structures, relaxed by the learned potential PET-MAD-S 1.6 (70 atoms): 80 s on 4 vCPUs (AMD EPYC).", "r²SCAN+rVV10 relaxations in our DFT code, with searches for lower electronic states, 8 runs (70 to 71 atoms): 123 to 1,008 s each on 16 vCPUs (AMD EPYC).", "a search for resting places and paths, by the learned potential PET-MAD-S 1.6 (71 atoms): 213 s on 8 vCPUs (AMD EPYC).", "single points in our DFT code, with searches for lower electronic states, by r²SCAN+rVV10, rev-vdW-DF2, RPBE, 3 runs (1 to 71 atoms): 377 to 807 s each on 16 vCPUs (AMD EPYC).", "HSE06+rVV10 single point in our DFT code, started from r²SCAN+rVV10's, with searches for lower electronic states, 3 runs (1 to 71 atoms): 28 to 43 s each on one H200.", "r²SCAN+rVV10 relaxation of the solid metal in our DFT code (1 atoms): 9 s on 8 vCPUs (AMD EPYC)."]}